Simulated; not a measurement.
{"formula": "Ca3(PO4)2", "space_group": "R-3m", "property": "band gap", "method": {"name": "HSE06, without phonons or spin–orbit coupling, but for the values that name the coupling", "program": "dft"}, "notes": ["Coordinates of k are in the reciprocal axes of the conventional cell.", "The remaining notes are on the crystal's structure and ground state.", "The measured crystal that matches it was made under high pressure, and may be only metastable at normal pressure.", "A real form can lie above another if it is made at high pressure or temperature. DFT can also misrank two forms, as r²SCAN puts rutile above anatase, and hcp Co above bcc."], "structure": {"cell": {"a": 5.244, "c": 18.64}, "sites": [["Ca", "3a", 0, 0, 0], ["Ca", "6c", 0, 0, 0.2032], ["P", "6c", 0, 0, 0.4051], ["O", "6c", 0, 0, 0.3233], ["O", "18h", 0.1603, 0.8397, 0.567]], "relaxed_in": "r²SCAN", "starting_structure": "a measured one from the Crystallography Open Database"}, "values": {"band_gap_eV": 7.48, "gap_type": "direct", "valence_top_at": "Γ", "conduction_bottom_at": "Γ", "least_direct_gap_eV": 7.48, "band_gap_with_spin_orbit_eV": 7.47}, "ground_state": {"method": "r²SCAN", "program": "dft", "energy_above_hull_meV_per_atom": 15, "band_gap_eV": 6.3, "magnetic_order": "none"}, "notes_on_the_results": {"notes": ["The valence bands are as high at the zone-boundary point k = (0, 0, 1.5), to within 0.01 eV.", "The gap with spin–orbit coupling is HSE06's, less the 0.01 eV that the coupling takes from the gap in r²SCAN on this structure.", "The remaining notes are on the crystal's structure and ground state.", "The crystal lies 15 meV per atom above another structure of this formula, one from the Materials Project in space group R3."], "on_the_method": {"known_error": "In our tests on 19 crystals other than halides to which it gave over 6 eV, HSE06 missed the measured gap, mostly an edge of absorption, by 0.65 eV on average, and was usually too narrow."}}, "run_times": {"this_property": ["HSE06 single point with band energies (13 atoms, 36 k-points, bands at 1 k-point): 9 s on 16 vCPUs (AMD EPYC).", "r²SCAN+SOC single point with band energies (13 atoms, 108 k-points, with a search for the band edges): 23 s on 16 vCPUs (AMD EPYC).", "Together these used 8.5 vCPU-minutes.", "Of these, the runs added for a study of the band edges with spin–orbit coupling used 6.1 vCPU-minutes."]}}